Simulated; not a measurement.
{"formula": "Ba3Ag2In3", "space_group": "Cmcm", "property": "relaxed structure and formation energy", "method": {"name": "r²SCAN", "program": "dft", "known_error": "On alloys and other crystals with few anions or none in our tests, it missed measured formation enthalpies by 0.05 eV per atom and volumes by 1.5% on average. Its competing phases and elements may have used any of our builds. Put on one zero, their energies agreed within 0.13 meV per atom in nine of ten, but about one magnetic run in fifty ended in another state."}, "notes": ["A learned potential took the relaxation's first steps, and DFT finished it. No distortion of lower symmetry was looked for, except any that an order of spins or orbitals brings, so the crystal may be unstable against one.", "The hull is built from a list of measured and predicted phases of these elements, in the same method. Most of those were relaxed by a learned potential and then loosely by DFT, which in a few left the potential's cell as it was.", "In our tests the cohesive energies of 22 transition metals missed by 0.4 eV per atom on average, and a compound carries its elements' errors in proportion.", "The states at the Fermi level are averaged over about 0.1 eV.", "A label such as Ba1 counts that element's sites, in the structure's order.", "The formation energy is relative to bcc Ba, fcc Ag and tetragonal In.", "Our list of phases has no other structure of this formula, so none was compared."], "structure": {"cell": {"a": 5.187, "b": 11.561, "c": 17.458}, "sites": [["Ba", "4c", 0, 0.1109, 0.25], ["Ba", "8f", 0, 0.4092, 0.1075], ["Ag", "8f", 0, 0.2933, 0.598], ["In", "4c", 0, 0.8085, 0.25], ["In", "8f", 0, 0.1243, 0.0373]], "relaxed_in": "r²SCAN", "before_relaxation": {"source": "a calculated one from the Alexandria database", "space_group": "Cmcm", "cell": {"a": 5.226, "b": 11.748, "c": 17.424}, "sites": [["Ba", "4c", 0, 0.1135, 0.25], ["Ba", "8f", 0, 0.4071, 0.1072], ["Ag", "8f", 0, 0.2951, 0.5981], ["In", "4c", 0, 0.8131, 0.25], ["In", "8f", 0, 0.122, 0.0377]]}}, "values": {"formation_energy_eV_per_atom": -0.427, "energy_above_hull_meV_per_atom": 72, "cohesive_energy_eV_per_atom": 2.81, "band_gap_eV": 0.0, "states_at_fermi_level_per_eV_per_atom": 0.83, "unenhanced_sommerfeld_coefficient_mJ_per_K2_per_mol_of_atoms": 1.96, "density_g_per_cm3": 6.17, "volume_Å3_per_atom": 32.72, "magnetic_order": "none", "dimensions_of_bonding": 3, "is_polar": false, "nearest_neighbours_Å": {"Ag–In": 2.9, "Ba–Ag": 3.44, "Ba–In": 3.46}, "neighbours": {"Ba1": "5 In (2 at 3.46, 1 at 3.50 and 2 at 3.72 Å), 4 Ag at 3.87 Å and 6 Ba (2 at 4.25 and 4 at 4.28 Å)", "Ba2": "4 Ag (1 at 3.44, 2 at 3.50 and 1 at 3.83 Å), 7 In at 3.51 to 3.80 Å and 4 Ba (1 at 4.25, 2 at 4.28 and 1 at 4.30 Å)", "Ag": "4 In (1 at 2.90, 2 at 2.96 and 1 at 3.07 Å) and 6 Ba at 3.44 to 3.87 Å", "In1": "2 Ag at 2.90 Å (132° apart) and 7 Ba (2 at 3.46, 1 at 3.50 and 4 at 3.78 Å)", "In2": "3 Ag (2 at 2.96 and 1 at 3.07 Å), 1 In at 3.15 Å and 6 Ba at 3.51 to 3.80 Å"}, "lowest_mixture_of_other_formulas": [{"formula": "BaAg2", "space_group": "P6/mmm", "share_of_atoms": 0.375, "formation_energy_eV_per_atom": -0.291, "structure_is_from": "the Materials Project"}, {"formula": "BaIn2", "space_group": "Imma", "share_of_atoms": 0.375, "formation_energy_eV_per_atom": -0.655, "structure_is_from": "the Materials Project"}, {"formula": "BaIn", "space_group": "Cmcm", "share_of_atoms": 0.25, "formation_energy_eV_per_atom": -0.579, "structure_is_from": "the Materials Project"}], "energy_above_that_mixture_meV_per_atom": 72}, "notes_on_the_results": {"notes": ["The BaAg₂ in the mixture lies 7 meV per atom below a measured form, which is in space group Imma (COD 2009180).", "No moments survive from a start with parallel spins. The first, coarse run had moments, which died in the relaxation."]}, "run_times": {"relaxation_and_ground_state": ["The learned potential PET-MAD, first guess at the structure, which DFT may not use (16 atoms): 11 s on 4 vCPUs (AMD EPYC).", "r²SCAN single point, 2 runs (16 atoms): 16 s (80 k-points, light settings) and 29 s (24 k-points, spin-polarised) on 4 vCPUs.", "r²SCAN single point, 2 runs (16 atoms): 12 s (80 k-points, spin-polarised, light settings) and 16 s (225 k-points) on 16 vCPUs (AMD EPYC).", "r²SCAN relaxation, 2 runs (16 atoms, 96 k-points, spin-polarised, 5 steps): 50 to 60 s each on 16 vCPUs (AMD EPYC).", "r²SCAN single point with band energies (16 atoms, 96 k-points, bands at 112 k-points): 23 s on 16 vCPUs (AMD EPYC).", "Together these used 47 vCPU-minutes."]}}